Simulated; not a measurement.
{"formula": "Y3BiO3", "space_group": "C2/m", "property": "point defect", "of": {"defect": "Y vacancy", "site": ["Y", "4i", 0.1291, 0, 0.9038]}, "method": {"name": "HSE06 supercell at one k-point, with the atoms held where r²SCAN left them after a search in PBEsol, and corrected for its size", "program": "VASP 6.6.1, with our DFT code for the band gap and the permittivities, and pydefect 0.10.1 for the correction"}, "notes": ["At a charge of −1 or above, the vacancy's holes can bond the anions around it in many ways. So further starting structures brought those anions together, or moved one towards the empty site. The most promising new structures, if any, were also relaxed in r²SCAN, and count where it finds them clearly lower. A still lower one isn't ruled out."], "caution": "Some of these results are doubtful; see the notes after them.", "values": {"host_band_gap_eV": 0.71, "stable_charges": null, "transition_levels": [{"charges": "0/-1", "above_valence_band_eV": null, "below_conduction_band_eV": null}, {"charges": "-1/-2", "above_valence_band_eV": null, "below_conduction_band_eV": null}, {"charges": "-2/-3", "above_valence_band_eV": null, "below_conduction_band_eV": null}]}, "structure": {"cell": {"a": 13.114, "b": 3.897, "c": 11.737, "beta": 118.43}, "sites": [["Y", "4i", 0.1221, 0, 0.4403], ["Y", "4i", 0.1291, 0, 0.9038], ["Y", "4i", 0.3459, 0, 0.795], ["Bi", "4i", 0.3815, 0, 0.3197], ["O", "4i", 0.0623, 0, 0.1911], ["O", "4i", 0.3108, 0, 0.5922], ["O", "4i", 0.3374, 0, 0.9857]], "relaxed_in": "r²SCAN", "starting_structure": "a guess, made by putting other elements into another crystal's structure, and relaxing or resizing it with learned potentials"}, "ground_state": {"method": "r²SCAN", "program": "our DFT code", "energy_above_hull_meV_per_atom": 36, "magnetic_order": "none"}, "notes_on_the_results": {"notes": ["Charges from +1 to −3 were calculated, in a supercell of 70 atoms whose images lie 11.7 Å apart. There, at one mean-value k-point, away from Γ, VASP relaxed 16 defect structures with PBEsol, and then, with r²SCAN, the best at each charge that the defect held. A relaxation stops, often at its first step in the second functional, once it is predicted to gain under 4 meV more in the first or 8 meV in the second, and that gain is counted. One that runs out of steps may have up to 50 meV left. The size correction (after Kumagai and Oba) uses a static permittivity of 21 to 29 by axis. Of three sites it is on the one that is lowest at a charge of −3, by 1.11 and 1.16 eV in PBEsol. Its other charges were started only there, and on another site its levels may differ.", "VASP then ran HSE06 on two of the defect's structures and on the perfect cell, with the atoms held. Those are the states that were stable in r²SCAN or might become so, and the hybrid hasn't tested any other charge. The valence-band top is the perfect cell's highest level, moved by r²SCAN's step from its k-point to the true top, and the gap of 0.7 eV is HSE06's by our DFT code. These values leave out spin–orbit coupling, which hardly changes the ground state's gap.", "As the Fermi level rises through the gap, the defect's charge seems to go from 0 to −1, then −2, then −3. (0/−1) isn't settled: at a charge of 0, a further hole may well be held like the one before it, but this method can't show by how much. (−1/−2) isn't settled: at a charge of −1, a further hole may well be held like the one before it, but this method can't show by how much. (−2/−3) isn't settled: at a charge of −2, not every starting structure settled in the search for a distortion that traps its hole. It isn't known whether the defect can turn positive.", "Counting from the valence-band top, the study from r²SCAN's energies, in the same gap, has (0/−1) not settled; (−1/−2) not settled; (−2/−3) not settled. Not all of that study's levels are settled.", "At a charge of −3, its 4 nearest O (at first 2.21 to 2.43 Å away) move by 0.3 to 0.8 Å outwards.", "In HSE06 some of the charge is in a band at a charge of −2, so that state is left out.", "These further numbers aren't settled. A state at a charge of −2 isn't counted, since some of the charge is in a band. If it is counted, then by HSE06's own states, at −2 and −3, (−2/−3) lies 0.35 eV below the conduction-band bottom. The energy of so spread a hole depends on the cell. At its one k-point, the perfect crystal's highest filled level lies 0.13 eV below the valence-band top, and the hole gains up to 0.10 eV by exchange with itself.", "The remaining notes are on the crystal's structure and ground state.", "In r²SCAN, a gap as narrow as this crystal's is often half the real one, or less."], "on_the_method": {"known_error": "This sort of defect wasn't checked systematically, but donors' levels deeper than 0.1 eV were 0.3 eV from measured ones on average, and anion vacancies' 0.5 eV."}}, "run_times": {"this_property": ["Our DFT code, r²SCAN single point (14 atoms, 36 k-points): 9 s on 4 vCPUs (AMD EPYC).", "Our DFT code, HSE06 single point with band energies, 2 runs (14 atoms, 81 k-points): 3.1 min (bands at 3 k-points) and 4.1 min (bands at 1 k-point) on 16 vCPUs (AMD EPYC).", "Our DFT code, r²SCAN single point with band energies (14 atoms, 100 k-points, bands at 4 k-points): 19 s on 4 vCPUs (AMD EPYC).", "Our DFT code, r²SCAN DFPT Γ-point phonons, permittivity and Born charges with their ground state (14 atoms, 108 k-points, 192-point k-mesh for the density and further k-points of its own for the field's response): 4.4 min on 16 vCPUs (AMD EPYC).", "pydefect, finite-size charge corrections, 19 runs: 2 to 3 s each on 4 vCPUs, summing to 42 s.", "Its runs, timed or not, include those on the perfect crystal, and the semilocal search for the defect's structures."]}}